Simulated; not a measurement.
{"formula": "Na3Sb", "space_group": "Fm-3m", "property": "orbital make-up of the electronic states", "method": {"name": "r²SCAN+rVV10, with Löwdin's projections of the states", "program": "our DFT code", "known_error": "In our tests on 61 crystals, our DFT code and VASP agreed within 0.05 eV on a centre and 1 point on a share nine times in ten, but another choice of orbitals often changes a share by 10 to 60% of itself, and typically moves a centre by 0.1 eV, or by 0.3 for an early metal's d and 0.7 for a metal's p."}, "notes": ["Our DFT code projects the states on free atoms' orbitals, made orthogonal by Löwdin's method, and our own script averages over energy, so counts and shares are approximate.", "A shell's centre is the mean energy of the middle 80% of its filled states, over all its element's atoms, and its marks are the means around their 10% and 90% points. Its count includes its share of the bonds, so a formally empty shell has one too.", "Energies are from the valence-band top, and states are counted down to −17 eV. A shell may have gaps between its marks, so its centre is a mean and needn't be a level. Weight in a distant band can pull a mark far out, and the centre too.", "The shares of the highest filled and the lowest empty state are means over any states that are degenerate with them. Those within 0.3 eV can differ, since a flatter band nearby can outweigh that state.", "These states are calculated without spin–orbit coupling, which would split Sb 5p.", "The remaining notes are on the crystal's structure and ground state.", "Without spin–orbit coupling, a narrow gap in r²SCAN+rVV10 of a compound of Sb, Te, Hg or Tl can be too wide as well as too narrow.", "With spin–orbit coupling a gap in r²SCAN+rVV10 is usually too narrow, so it needn't be nearer the real one than the gap without."], "caution": "Some of these results are doubtful; see the notes after them.", "values": {"filled_shells": {"Sb 5s": {"electrons_per_atom": 1.7, "centre_eV": -7.96, "lower_mark_eV": -8.2, "upper_mark_eV": -6.9}, "Sb 5p": {"electrons_per_atom": 4.8, "centre_eV": -1.05, "lower_mark_eV": -2.2, "upper_mark_eV": -0.3}}, "shares_within_0.3_eV_of_the_valence_band_top_percent": {"Sb 5p": 96, "the rest": 4}, "shares_within_0.3_eV_of_the_conduction_band_bottom_percent": {"Sb 5s": 6, "Sb 5p": 5, "the rest": 89}, "shares_of_the_highest_filled_state_percent": {"Sb 5p": 97, "the rest": 3}, "shares_of_the_lowest_empty_state_percent": {"Sb 5s": 41, "the rest": 59}}, "structure": {"cell": {"a": 7.427}, "sites": [["Na", "4a", 0, 0, 0], ["Na", "8c", 0.25, 0.25, 0.25], ["Sb", "4b", 0.5, 0.5, 0.5]], "relaxed_in": "r²SCAN+rVV10", "starting_structure": "a calculated one from the Materials Cloud three-dimensional crystals database, as copied in the data set Massive Atomic Diversity"}, "ground_state": {"method": "r²SCAN+rVV10", "program": "our DFT code", "energy_above_hull_meV_per_atom": 15, "magnetic_order": "none"}, "notes_on_the_results": {"notes": ["The rest of the states lies in shells that aren't named, such as most elements' outer s, or in no orbital, as between the atoms. At the conduction-band bottom it is so large that the named shells are a poor description. Most metals' empty p shells aren't projected on, so their neighbours' counts and shares take in part of that weight.", "The remaining notes are on the crystal's structure and ground state.", "The crystal lies 15 meV per atom above another structure of this formula, a measured one (COD 1010292) in space group P6_3/mmc."]}, "run_times": {"this_property": ["Our DFT code, r²SCAN+rVV10 single point with density of states (4 atoms, 6×6×6 k-mesh, 13×13×13 k-mesh for the density of states): 9 s on 4 vCPUs (AMD EPYC)."]}}